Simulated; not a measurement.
{"formula": "Sr3ScP3", "space_group": "P2_1/c", "property": "effective masses", "method": {"name": "r²SCAN+rVV10 without spin–orbit coupling or phonons, as the bare bands' conductivity masses, averaged over each edge's carriers at 300 K", "program": "The DFT code and BoltzTraP2 26.3.1", "known_error": "In our tests against HSE06 with spin–orbit coupling, r²SCAN's mean masses were 8% off for the electrons of 12 semiconductors and 13% off for the holes of nine, which were mostly too light."}, "notes": ["A carrier's mass is the harmonic mean over directions.", "The distance to the next band is the least at one k-point, among the states within 0.1 eV of the edge.", "Coordinates of k are in the reciprocal axes of the conventional cell.", "The remaining notes are on the crystal's structure and ground state.", "The gap in r²SCAN+rVV10 is typically 20 to 30% too narrow, by our tests."], "caution": "The crystal's structure or ground state is in some doubt; see the notes after the results.", "values": {"electron_mass_mₑ": 1.9, "electron_masses_by_direction_mₑ": {"along b": 1.4, "at 8° from c": 1.8, "at 8° from the normal to the bc plane": 3.4}, "electron_density_of_states_mass_mₑ": 3.3, "effective_density_of_conduction_states_at_300_K_per_cm3": 1.5e+20, "conduction_bottom_at": "near k = (0.02, 0.45, −0.04)", "distance_to_the_next_conduction_band_eV": 0.0, "hole_mass_mₑ": 2.9, "hole_masses_by_direction_mₑ": {"along b": 1.2, "at 20° from [101]": 6.3, "along [10−1]": 25}, "hole_density_of_states_mass_mₑ": 6.5, "effective_density_of_valence_states_at_300_K_per_cm3": 4.2e+20, "valence_top_at": "near k = (0.02, 0.45, −0.04)", "distance_to_the_next_valence_band_eV": 0.0}, "structure": {"cell": {"a": 8.717, "b": 7.664, "c": 12.157, "beta": 96.72}, "sites": [["Sr", "4e", 0.0901, 0.1666, 0.1269], ["Sr", "4e", 0.3125, 0.7356, 0.79], ["Sr", "4e", 0.4008, 0.2336, 0.9201], ["Sc", "4e", 0.1716, 0.5882, 0.0486], ["P", "4e", 0.0842, 0.0584, 0.3644], ["P", "4e", 0.2584, 0.6068, 0.5131], ["P", "4e", 0.3805, 0.0766, 0.6636]], "relaxed_in": "r²SCAN+rVV10", "starting_structure": "a calculated one from the Alexandria database"}, "ground_state": {"method": "r²SCAN+rVV10", "program": "dft", "energy_above_hull_meV_per_atom": 33, "magnetic_order": "none"}, "notes_on_the_results": {"notes": ["Two bands meet at the conduction bottom, to within 5 meV.", "The remaining notes are on the crystal's structure and ground state.", "The crystal lies 33 meV per atom above another structure of this formula, one built by analogy with a form of Sr₃InP₃, in space group Pnma."]}, "run_times": {"this_property": ["r²SCAN+rVV10 single point with band energies, 7 runs (28 atoms, 18 k-points): from 7 s (bands at 2 k-points) to 74 s (bands at 320 k-points) on 16 vCPUs (AMD EPYC), summing to 5.0 min.", "BoltzTraP2, band interpolation and Boltzmann transport (28 atoms, 16 bands, 635 irreducible k-points): 13 s on 4 vCPUs (AMD EPYC).", "Together these used 81 vCPU-minutes."]}}